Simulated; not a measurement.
{"step": "AlH2(Me-amd)* → AlH2* + Me-amd*", "abbreviations": {"Me-amd": "N,N'-dimethylacetamidinate, C4H9N2"}, "face": "RuAl(110)", "about": "Part of a network of reactions for the thermal atomic layer deposition of RuAl on itself. The slab was cut from the crystal at rev-vdW-DF2's lattice (a = 2.993 Å), and is 6.3 Å thick, with its lowest 50% of atoms held and Al and Ru outermost. In rev-vdW-DF2 its surface energy is 42% above that of the lowest face that was tried, (100), at chemical potentials midway between those of the film's equilibria with its two neighbouring solids. In rev-vdW-DF2's tests of this slab with Cl, CO and an adatom, a finer k-mesh than the energies' moved an energy of adsorption by up to 0.007 eV (0.4%), a wider cell (where the site was the same) by 0.01 eV (0.6%), and more held layers by 0.05 eV (2.7%), where the percentages are of those energies' mean size. The clean slab has no moment in rev-vdW-DF2, but r²SCAN+rVV10 has a magnetic state that is 1 meV an atom lower, which isn't used.", "method": "Plane-wave PAW DFT in our DFT code. rev-vdW-DF2 made the structures and vibrations, from starts that learned potentials proposed, and r²SCAN+rVV10, optB88-vdW and RPBE are single points on those structures. optB88-vdW is close kin to rev-vdW-DF2, so their agreement shows little, and RPBE has no dispersion, so it binds large fragments too weakly. A star marks what is adsorbed. Each fragment is alone in its cell on a clean face, where a film that grows is crowded and rough. Energies are electronic, with no zero-point energy unless they say so. The slab is Al32Ru32, with its lowest 32 atoms held, in a cell of 1.01 nm² by 25 Å, with a dipole correction. Its k-mesh is 2×2 shifted for structures and 3×3 for energies, which are extrapolated from a Gaussian smearing of 0.2 eV. Each energy had a search for lower electronic states. rev-vdW-DF2's also tested for a magnet, and the other methods have spin only where it found one. Wavenumbers are with the slab held still, so by the reduced mass the stretch of a bond to one of its atoms is too low, by up to about half where that atom is much the lighter. Reactants and products are each at their lowest found, and apart, from runs that aren't among those timed here. Free molecules and solids were relaxed in rev-vdW-DF2 too, in cells and meshes of their own, and each method has one cutoff for them and the slab. Atoms count as bonded within 1.22 times the sum of their covalent radii plus 0.1 Å, and hollows of different stacking aren't told apart.", "search": "The learned potential PET-MAD began 64 scans, and refined the lowest. Another learned potential climbed from 32 copies of the lowest tops. DFT tried 2 of the lowest paths, and a lower one may exist. Moves between sites and conformers are taken to be faster than the step. One calculator jumped between all these structures, which is the likely cause of any warning on its trajectory's energy.", "known_errors": ["Against 15 barriers of small molecules on Ru, Rh, Ir and NiAl, derived from measurements (three are those of functionals that match molecular beams, one of them RPBE), the mean absolute error was 0.41 eV (46% of the mean size) in rev-vdW-DF2, 0.50 (55%) in r²SCAN+rVV10, 0.35 (39%) in optB88-vdW and 0.16 (18%) in RPBE. On average rev-vdW-DF2 put the 7 from the gas 0.56 eV (77%) too low, the 5 splittings on the surface 0.29 eV (31%) too low and the 3 recombinations 0.28 eV (22%) too high. In rev-vdW-DF2, 29 differences between them of over 0.2 eV (0.87 on average) were 58% off, and 86% had the right sign. So rev-vdW-DF2 missed our pass mark (0.2 eV and 25%, with differences under 50% off and 85% right in sign). RPBE met it. Trends between faces are barely tested. No measured case had a halogen, a precursor or a large ligand, or was on Mo or a silicide.", "In all 26 whole reactions that were checked against tabulated enthalpies (of metal halides, carbonyls and RuO₄), all four methods put the way from the gaseous precursor to the film too far uphill, by a mean 1.6 to 1.9 eV a molecule (47% to 57% of the mean size). Their spread doesn't show this error, and how it's shared among the steps is unknown.", "A random 162 steps were searched again on PET-MAD alone, about three times as hard and from another seed. In rev-vdW-DF2 its top was over 0.1 eV lower (about 14% of a typical barrier) in 24, and that much higher in 11. Only 10 of the lower ones were converged saddles that lead to the products, and those were at most 0.5 eV lower.", "As a test of the program alone, VASP made r²SCAN+rVV10 single points on the same structures for 1099 steps of smaller fragments without spin. Its barriers differed from our DFT code's by a mean 0.004 eV (0.6% of their mean size), and by at most 0.03."], "outcome": "On the lowest proposed path DFT couldn't converge this step's saddle, so the barrier is only an estimate, which may be too high or too low. The top is no stationary point: DFT relaxed it with its reacting coordinates held where PET-MAD's path was highest, and with springs on any other bond within the adsorbate that was about to part. ", "reaction_energy_eV": {"rev-vdW-DF2": 0.82, "r²SCAN+rVV10": 0.95, "optB88-vdW": 0.85, "RPBE": 1.43, "range": "0.61 eV, 60% of their mean size (0.13 eV without RPBE)", "signs": "agree"}, "in_rev-vdW-DF2": {"apart": {"AlH2(Me-amd)*": "Al to 2 Al and 2 Ru; H to 1 Ru (×2)", "AlH2*": "Al to 2 Al and 2 Ru; H to 1 Ru", "Me-amd*": "N to 1 Ru (×2)"}, "at_the_top": {"bonds_to_the_slab_Å": {"Al1–Ru(s)": [2.38, 2.44], "Al1–Al(s)": [2.58, 3.13], "N6–Al(s)": [2.04], "N6–Ru(s)": [2.17], "C7–Ru(s)": [2.13], "N12–Al(s)": [2.05], "H17–Ru(s)": [1.7], "H18–Ru(s)": [1.69]}, "own_bonds_Å": {"C2–N6": 1.47, "N6–C7": 1.41, "C7–C8": 1.52, "Al1–N12": 2.47, "C7–N12": 1.46, "N12–C13": 1.49, "Al1–H17": 1.89, "Al1–H18": 1.89}, "bader_charge_e": -0.53, "bader_charges_e": {"Al1": 1.54, "C2": 0.3, "N6": -1.22, "C7": 0.57, "C8": 0.02, "N12": -1.29, "C13": 0.28}, "work_function_eV": {"clean": 4.91, "with_it": 3.68}, "d_band_centre_of_the_bonded_atoms_when_clean_eV": -0.83, "largest_move_of_a_slab_atom_Å": 0.17}}, "notes": ["Past the top further bonds part, to give AlH* + Me-amd* + H*, so the path doesn't end at the equation's products, and any backward rate follows only from detailed balance.", "No barrier was sought between the gas and its adsorbed state."], "run_times": ["a search for a fragment's poses with the learned potential PET-MAD (82 atoms): 904 s on 16 vCPUs (Intel Xeon).", "a search for a step's saddles with the learned potential PET-MAD (82 atoms): 3,891 s on 16 vCPUs (Intel Xeon).", "rev-vdW-DF2 search for a saddle and its ends in our DFT code, with the learned potential PET-MAD choosing the steps (82 atoms): 4,194 s on 16 vCPUs (Intel Xeon).", "rev-vdW-DF2 relaxation of a slab in our DFT code (64 atoms): 22 s on 16 vCPUs (AMD EPYC).", "rev-vdW-DF2 single point on a slab in our DFT code, with a search for lower electronic states, 3 runs (64 to 82 atoms): 15 to 615 s each on 16 vCPUs (AMD EPYC, Intel Xeon).", "r²SCAN+rVV10 single point on a slab in our DFT code, with a search for lower electronic states, 2 runs (64 to 82 atoms): 202 to 251 s each on 16 vCPUs (Intel Xeon).", "optB88-vdW single point on a slab in our DFT code, with a search for lower electronic states, 2 runs (64 to 82 atoms): 29 to 50 s each on 16 vCPUs (AMD EPYC).", "RPBE single point on a slab in our DFT code, with a search for lower electronic states, 2 runs (64 to 82 atoms): 24 to 59 s each on 16 vCPUs (AMD EPYC, Intel Xeon).", "searches for saddles and their ends with a learned potential, and not DFT (82 atoms): 37 s on one shared H100.", "rev-vdW-DF2 force constants of an adsorbate by finite differences in our DFT code, 3 runs (82 atoms): 340 to 622 s each on 16 vCPUs (AMD EPYC, Intel Xeon)."]}